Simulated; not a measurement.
{"formula": "CuCl", "space_group": "F-43m", "property": "spin–orbit splittings at the band edges", "method": {"name": "r²SCAN with spin–orbit coupling", "program": "dft", "known_error": "In our tests on 11 semiconductors with no atom heavier than tellurium, r²SCAN's split-off energies were typically 5% under the measured ones (in Carrier and Wei, arXiv:cond-mat/0403409), while its gaps are usually too narrow, and its spin splittings have had only one test against measurement (Sakano et al., arXiv:1205.3005)."}, "notes": ["The bands, and so the gap, were made self-consistent with spin–orbit coupling, with no atom moved.", "The remaining notes are on the crystal's structure and ground state.", "Another structure of this formula, one from Alexandria in space group I4/m, lies 24 meV per atom below the crystal.", "A real form can lie above another if it is made at high pressure or temperature. DFT can also misrank two forms, as r²SCAN puts rutile above anatase, and hcp Co above bcc.", "r²SCAN binds monovalent Cu in halides too weakly against divalent Cu and the metal, by 0.3 to 0.5 eV for each Cu atom in our tests against measurement. So it makes the real CuCl, CuBr and CuI unstable, and halides with less Cu too stable.", "r²SCAN puts Cu's and Ag's filled d levels too high, so such a compound's gap is typically 1 to 2 eV too narrow, and can close."], "values": {"r²SCAN_gap_without_the_coupling_eV": 0.97, "r²SCAN_gap_with_the_coupling_eV": 0.9, "valence_top_at": "Γ", "conduction_bottom_at": "Γ", "valence_split_off_energy_eV": 0.094, "valence_spin_splitting_meV": 0, "valence_spin_splitting_coefficient_α_eV_Å": "under 0.05", "conduction_spin_splitting_meV": 0, "conduction_spin_splitting_coefficient_α_eV_Å": "under 0.05"}, "measured": ["The measured band gap is 3.4 eV, at liquid-helium temperature, taken here to be of the form with space group F-43m (quoted by Kudlacik et al., arXiv:2412.02445, 2024).", "A measured gap includes the effects of vibrations and of spin–orbit coupling, which usually narrow it, and an optical one is lower again by the exciton's binding. Where the gap is indirect, a value that isn't said to be direct or indirect may be the lowest direct gap.", "Measured: band gap 3.4 eV.", "Measured: band gap 3.39 eV (2 K).", "Measured: band gap 3.4 eV (sphalerite, 4.2 K, direct)."], "structure": {"cell": {"a": 5.357}, "sites": [["Cu", "4a", 0, 0, 0], ["Cl", "4c", 0.25, 0.25, 0.25]], "relaxed_in": "r²SCAN", "starting_structure": "a measured one from the Crystallography Open Database"}, "ground_state": {"method": "r²SCAN", "program": "dft", "energy_above_hull_meV_per_atom": 53, "magnetic_order": "none"}, "notes_on_the_results": {"notes": ["Without the coupling, the valence edge at Γ is a threefold level. With it, the edge there is twofold, counting spins, and a fourfold level lies 94 meV lower, which is the split-off energy. The coupling has the reverse of its sign in p orbitals, so papers often give this energy a minus sign.", "Without the coupling, the conduction edge isn't a threefold level that lies clear of the other bands, so it gets no split-off energy.", "Spins at the valence edge: the band's two branches lie within 1 meV of each other. Near Γ they have no splitting that is linear in k, or one with a coefficient under 0.05 eV Å.", "Spins at the conduction edge: the band's two branches lie within 1 meV of each other. Near Γ they have no splitting that is linear in k, or one with a coefficient under 0.05 eV Å."]}, "run_times": {"this_property": ["r²SCAN+SOC single point with band energies (2 atoms, 7×7×7 k-mesh, with a search for the band edges over many further k-points): 8 s on 4 vCPUs (AMD EPYC)."]}}